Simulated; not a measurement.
{"formula": "SrPt4Ga2", "space_group": "P4_2/mnm", "property": "optical response and colour of a metal", "method": {"name": "r²SCAN", "program": "dft", "known_error": "In our tests on 21 metals, its reflectance near 633 nm missed the measured one by 4 percentage points in the median, but by 19 to 28 in copper, TiN and AuAl₂, and in an earlier test by 38 in VN."}, "notes": ["The spectrum is that of independent particles, without local fields or spin–orbit coupling. The free electrons' damping isn't calculated, but taken as 0.1 eV. The transitions between bands are smeared by 0.1 eV, and their lifetimes, which would smooth peaks and dips, are left out.", "A reflectance is a flat surface's at normal incidence, and the colour is that of its mirror reflection in daylight. They and ε are means over polarisations. The film is free-standing and has that mean ε, and the sunlight is AM1.5G. The sphere is far smaller than the wavelength, and a value for a range is a mean over photon energy.", "The lowest plasmon is taken as the first energy at which ε₁ rises through zero with an ε₂ under 2, or under 5 if that zero is sharp. The strongest peak of energy loss can lie far higher. Over 8 eV ε₁ often grazes zero, so the plasmon can be many eV wide, and another zero could have counted. Its energy hasn't been tested against measurement."], "values": {"unscreened_plasma_energy_of_free_electrons_eV": 4.94, "least_unscreened_plasma_energy_over_polarisations_eV": 3.71, "polarisation_of_plasmon_and_onset": "along c", "lowest_plasmon_eV": 13.41, "interband_onset_eV": null, "reflectance_percent": {"450 nm": 53, "550 nm": 55, "633 nm": 53, "650 nm": 53}, "permittivity_at_633_nm": {"ε1": 4.7, "ε2": 21}, "interband_ε2": {"0.5 eV": 32, "0.75 eV": 21, "1 eV": 21, "1.25 eV": 21, "1.5 eV": 18, "2 eV": 21, "3 eV": 14, "5 eV": 5.0}, "colour_CIELAB": {"L*": 79, "a*": -2, "b*": 1, "C*": 2}, "sunlight_absorbed_by_an_opaque_piece_percent": 42, "daylight_through_a_10_nm_film_percent": 21, "width_of_hyperbolic_range_eV": 0.0, "absorption_of_a_small_sphere_in_water_um2_per_um3": {"400 to 700 nm": 15, "700 to 1350 nm": 5.1}, "mean_interband_ε2_from_800_to_2500_nm": 22}, "structure": {"cell": {"a": 7.866, "c": 4.005}, "sites": [["Sr", "2a", 0, 0, 0], ["Pt", "8i", 0.1627, 0.5826, 0], ["Ga", "4f", 0.2741, 0.2741, 0]], "relaxed_in": "r²SCAN", "starting_structure": "a calculated one from the Alexandria database"}, "ground_state": {"method": "r²SCAN", "program": "dft", "energy_above_hull_meV_per_atom": 38, "magnetic_order": "none"}, "notes_on_the_results": {"notes": ["The free electrons' plasma energy is 4.94 eV (3.7 across c and 6.8 along c). The plasmon is given for light polarised along c, where the crystal conducts best. That polarisation's ε₁ first rises through zero at 2.15 eV, but with an ε₂ of 15 that is too damped to count as a plasmon. The lowest zero that is sharp, or has little loss, is the plasmon at 13.41 eV.", "Up to 8 eV, the mean ε₂ of the transitions between bands has a local peak of 22 at 2.1 eV. For light polarised along c, the ε₂ of the transitions between bands is already over 1 at 0.3 eV, the lowest energy that is looked at, so no onset is given. A clear window, in which it stays under 1 just above the plasmon, is looked for only where the plasmon lies under 5 eV.", "At 633 nm, by axis, ε is 8.9 + 25i across c and −3.6 + 11i along c.", "The absorption of a small sphere of it in water has no strong, clear peak between 0.5 and 5 eV, but rises to 70 μm² per μm³ by 5 eV. The sphere's plasmon needs ε₁ near −3.5 and a small ε₂.", "From 0.85 eV to 2.14 eV, ε₁ is negative for one polarisation and positive for another, and that is the widest of several such stretches. But to count as hyperbolic it has to be larger in size than ε₂ in both, and no such range is 0.05 eV wide. Within that stretch it comes nearest at 1.72 eV, where ε is 11 + 20i across c and −11 + 12i along c."]}, "run_times": {"this_property": ["r²SCAN single point with independent-particle optics (14 atoms, 224 k-points, 112-point k-mesh for the optics, 235 bands, k·p interpolation between the k-points): 2.8 min on 4 vCPUs (AMD EPYC)."]}}